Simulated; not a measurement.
{"formula": "Zr2CuSi4", "space_group": "Cmcm", "property": "optical response and colour of a metal", "method": {"name": "r²SCAN", "program": "dft", "known_error": "In our tests on 21 metals, its reflectance near 633 nm missed the measured one by 4 percentage points in the median, but by 19 to 28 in copper, TiN and AuAl₂, and in an earlier test by 38 in VN."}, "notes": ["The spectrum is that of independent particles, without local fields or spin–orbit coupling. The free electrons' damping isn't calculated, but taken as 0.1 eV. The transitions between bands are smeared by 0.1 eV, and their lifetimes, which would smooth peaks and dips, are left out.", "A reflectance is a flat surface's at normal incidence, and the colour is that of its mirror reflection in daylight. They and ε are means over polarisations. The film is free-standing and has that mean ε, and the sunlight is AM1.5G. The sphere is far smaller than the wavelength, and a value for a range is a mean over photon energy.", "The lowest plasmon is taken as the first energy at which ε₁ rises through zero with an ε₂ under 2, or under 5 if that zero is sharp. The strongest peak of energy loss can lie far higher. Over 8 eV ε₁ often grazes zero, so the plasmon can be many eV wide, and another zero could have counted. Its energy hasn't been tested against measurement."], "values": {"unscreened_plasma_energy_of_free_electrons_eV": 3.36, "least_unscreened_plasma_energy_over_polarisations_eV": 2.11, "polarisation_of_plasmon_and_onset": "along a", "lowest_plasmon_eV": 18.38, "interband_onset_eV": null, "reflectance_percent": {"450 nm": 53, "550 nm": 52, "633 nm": 52, "650 nm": 52}, "permittivity_at_633_nm": {"ε1": 6.8, "ε2": 23}, "interband_ε2": {"0.5 eV": 34, "0.75 eV": 35, "1 eV": 38, "1.25 eV": 29, "1.5 eV": 26, "2 eV": 23, "3 eV": 17, "5 eV": 14}, "colour_CIELAB": {"L*": 77, "a*": 0, "b*": 0, "C*": 0}, "sunlight_absorbed_by_an_opaque_piece_percent": 45, "daylight_through_a_10_nm_film_percent": 20, "width_of_hyperbolic_range_eV": 0.0, "absorption_of_a_small_sphere_in_water_um2_per_um3": {"400 to 700 nm": 11, "700 to 1350 nm": 4.4}, "mean_interband_ε2_from_800_to_2500_nm": 33}, "structure": {"cell": {"a": 3.692, "b": 32.984, "c": 3.678}, "sites": [["Zr", "4c", 0, 0.047, 0.25], ["Zr", "4c", 0, 0.3232, 0.25], ["Cu", "4c", 0, 0.75, 0.25], ["Si", "4c", 0, 0.2043, 0.25], ["Si", "4c", 0, 0.4765, 0.25], ["Si", "4c", 0, 0.6125, 0.25], ["Si", "4c", 0, 0.8872, 0.25]], "relaxed_in": "r²SCAN", "starting_structure": "a calculated one from the Materials Project"}, "ground_state": {"method": "r²SCAN", "program": "dft", "energy_above_hull_meV_per_atom": 6, "magnetic_order": "none"}, "notes_on_the_results": {"notes": ["The free electrons' plasma energy is 3.36 eV (4.0 along a, 2.1 along b and 3.7 along c). The plasmon is given for light polarised along a, where the crystal conducts best. That polarisation's ε₁ first rises through zero at 0.62 eV, but with an ε₂ of 45 that is too damped to count as a plasmon. The lowest zero that is sharp, or has little loss, is the plasmon at 18.38 eV.", "For light polarised along a, the ε₂ of the transitions between bands is already over 1 at 0.3 eV, the lowest energy that is looked at, so no onset is given. A clear window, in which it stays under 1 just above the plasmon, is looked for only where the plasmon lies under 5 eV.", "At 633 nm, depending on the polarisation, it reflects 51% along a, 54% along b and 51% along c, a contrast of 3 points.", "The absorption of a small sphere of it in water has no strong, clear peak between 0.5 and 5 eV, but rises to 39 μm² per μm³ by 5 eV. The sphere's plasmon needs ε₁ near −3.5 and a small ε₂.", "From 3.69 eV to 4.42 eV, ε₁ is negative for one polarisation and positive for another, and that is the widest of several such stretches. But to count as hyperbolic it has to be larger in size than ε₂ in both, and no such range is 0.05 eV wide. Within that stretch it comes nearest at 4.03 eV, where ε is 0.47 + 17i along a, −1.6 + 14i along b and 1.9 + 17i along c."]}, "run_times": {"this_property": ["r²SCAN single point with independent-particle optics (14 atoms, 288 k-points, 88 empty bands): 26 min on 4 vCPUs (AMD EPYC)."]}}